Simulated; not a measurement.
{"formula": "MgHf3N", "space_group": "Cmcm", "property": "electric field gradients and quadrupole couplings", "method": {"name": "r²SCAN", "program": "dft", "known_error": "In our tests on 74 crystals, 83 quadrupole couplings of various elements lay typically 10% from the measured ones, and within 25% four times in five, though small ones can be far off."}, "notes": ["The gradients are for atoms at rest. Vzz is the tensor's principal value of largest size. A coupling is the size of eQVzz/h, for the isotope's tabulated quadrupole moment Q (Stone, IAEA, INDC(NDS)-0833, 2021). A site's number counts its element's sites in the structure's order.", "Spin–orbit coupling is left out, which can move the gradients at and beside Hf. In our tests it moved some heavy elements' by next to nothing, and Bi's in Bi₂Se₃ by over half."], "caution": "Some of these results are doubtful; see the notes after them.", "structure": {"cell": {"a": 3.264, "b": 11.845, "c": 9.186}, "sites": [["Mg", "4c", 0, 0.254, 0.25], ["Hf", "4c", 0, 0.974, 0.25], ["Hf", "8f", 0, 0.377, 0.5296], ["N", "4a", 0, 0, 0]], "relaxed_in": "r²SCAN", "starting_structure": "a calculated one from the Alexandria database"}, "values": {"sites": {"Mg": {"Vzz_1e21_V_per_m2": 2.08, "asymmetry": 0.12, "isotope": "25Mg", "quadrupole_coupling_size_MHz": 10.0, "highest_NQR_line_MHz": 2.99}, "Hf1": {"Vzz_1e21_V_per_m2": 27.8, "asymmetry": 0.58, "isotope": "177Hf", "quadrupole_coupling_size_MHz": 2265, "highest_NQR_line_MHz": 468}, "Hf2": {"Vzz_1e21_V_per_m2": 26.6, "asymmetry": 0.19, "isotope": "177Hf", "quadrupole_coupling_size_MHz": 2171, "highest_NQR_line_MHz": 464}, "N": {"Vzz_1e21_V_per_m2": 0.91, "asymmetry": 0.05, "Vzz_axis": "at 77° to its shortest bond (to Hf)", "isotope": "14N", "quadrupole_coupling_size_MHz": 0.451, "highest_NQR_line_MHz": 0.344}}}, "ground_state": {"method": "r²SCAN", "program": "dft", "energy_above_hull_meV_per_atom": 99, "magnetic_order": "none"}, "notes_on_the_results": {"notes": ["Among the atoms of N, Vzz lies along 2 different directions.", "By Löwdin's projections, N's p orbital along the axis of Vzz holds 1.39 electrons, and the two across it 1.41 each on average. These counts move charge from anions to cations, so they compare only between sites with like neighbours, and to about 0.03 electron. In our tests an imbalance of under 0.2 electron followed the gradient poorly.", "At Mg, Hf1 and Hf2, a coarser mesh of k-points may change the gradient by up to a quarter, or by 0.04 × 10²¹ V/m² where it is small."]}, "run_times": {"this_property": ["r²SCAN single point with electric field gradients, 2 runs (10 atoms): 21 s (1,176 k-points) and 34 s (2,520 k-points) on 16 vCPUs (AMD EPYC).", "r²SCAN single point (10 atoms, 600 k-points): 50 s on 4 vCPUs (AMD EPYC).", "Together these used 18 vCPU-minutes."]}}